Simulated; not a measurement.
{"formula": "Ba2Au4In3Sb", "space_group": "P-4m2", "property": "band gap", "method": {"name": "HSE06, without phonons or spin–orbit coupling", "program": "dft", "known_error": "In our tests HSE06 closed several narrow gaps, of up to 0.3 eV, and an optical one of 0.75 eV. A zero can also be false where the real crystal has a lower symmetry."}, "structure": {"cell": {"a": 4.961, "c": 10.824}, "sites": [["Ba", "2g", 0, 0.5, 0.2466], ["Au", "1a", 0, 0, 0], ["Au", "1b", 0.5, 0.5, 0], ["Au", "2g", 0, 0.5, 0.6321], ["In", "1c", 0.5, 0.5, 0.5], ["In", "2g", 0, 0.5, 0.8847], ["Sb", "1d", 0, 0, 0.5]], "relaxed_in": "r²SCAN", "starting_structure": "a calculated one from the Alexandria database"}, "values": {"band_gap_eV": 0.0, "band_gap_with_spin_orbit_eV": null}, "ground_state": {"method": "r²SCAN", "program": "dft", "energy_above_hull_meV_per_atom": 89, "band_gap_eV": 0.0, "band_gap_with_spin_orbit_eV": 0.0, "magnetic_order": "none"}, "notes_on_the_results": {"notes": ["HSE06 with spin–orbit coupling wasn't run, since so plain a metal would have no gap with it either."]}, "run_times": {"this_property": ["HSE06 single point with band energies (10 atoms, 64 k-points, bands at 8 k-points): 50 s on 16 vCPUs (AMD EPYC)."]}}